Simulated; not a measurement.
{"material": "amorphous SiO₂/largely crystalline HfO₂ with an oxide layer of 50% Ge and 50% Nb", "family": "dipole layers between amorphous silica and largely crystalline hafnia", "design": {"dopant": "Nb", "codopant": "Ge", "share": 50}, "added_cations_1e14_per_cm2": {"Ge": 3.63, "Nb": 3.63}, "method": "Learned potentials made this structure. NEP89 quenched the two films, and PET-MAD relaxed them, and then, with every mass set to 25 u, melted the middle of the stack at 5000 K, held it at 3200 K for 4.5 ps, cooled it to 1400 K in 9 ps and then to 100 K, and relaxed it. r²SCAN at 500 eV (PAW, Γ point, dipole correction) then relaxed it for up to 12 steps, towards 0.12 eV/Å. Atoms tagged 0 stayed where the potentials put them, and those tagged 2 moved as one body. The undoped stacks' and crystalline oxides' values were calculated beforehand in the DFT code, with the same PAW files. A threshold shift is the vacuum step of a blank, which is the same stack with a layer of HfO₂, less this stack's.", "check_against_measurements": "This method missed its check: for six elements, differences between mean shifts were 0.32 V off, where 0.25 was allowed and predicting no change gives 0.44. That supports a large change's direction, and not its size. The other quantities are unchecked. No measured shift was compared for Ge. No measured shift was compared for Nb.", "limits": "There is no silicon channel, gate metal or fixed charge, and the layer was put at the interface by hand. The potentials have no explicit long-range electrostatics. PET-MAD's energies favour large dipoles more than r²SCAN's do, so it probably exaggerates differences between layers. The slab's free faces can set its gap. The melt's height is fixed by an assumed volume for each oxide, which the added thickness mostly repeats.", "note": "This is one small glass. Its step scatters from glass to glass by 0.6 to 1.2 V, depending on the layer, so only the mean of many is a prediction. A state's shares are as the DFT code divides it among the atoms, and another division would give other shares.", "zero_of_the_shifts": "The blank only adds HfO₂ to HfO₂, which should shift nothing, yet its vacuum step lies 0.26 ± 0.05 V from that of the stack with no layer, for an unknown cause. So the zero of these shifts is unsure by about that much, and those from the blank were mostly more negative than the measured ones. This layer's mean shift is negative from the blank and positive from the stack with no layer, so the calculation doesn't show which way it moves a threshold.", "threshold_shift_of_all_cells_V": {"mean": -0.135, "standard_error": 0.064, "cells": 125, "mean_from_the_stack_with_no_layer": 0.124}, "r2SCAN": {"vacuum_step_hafnia_less_silica_eV": -1.821, "slab_gap_eV": 3.285, "highest_filled_state_shares": {"O": 0.93, "Si": 0.0, "Hf": 0.03, "Nb": 0.03, "Ge": 0.01}, "lowest_empty_state_shares": {"O": 0.32, "Si": 0.0, "Hf": 0.03, "Nb": 0.64, "Ge": 0.01}, "threshold_shift_V": 0.531, "largest_force_left_eV_per_angstrom": 0.114, "dopants": {"Ge": {"effective_coordination_number": 3.94, "oxygen_bond_angstrom": 1.759, "share_of_its_oxygens_on_Si": 0.07, "share_of_its_oxygens_on_Hf": 0.5}, "Nb": {"effective_coordination_number": 4.82, "oxygen_bond_angstrom": 1.936, "share_of_its_oxygens_on_Si": 0.05, "share_of_its_oxygens_on_Hf": 0.63}}, "Si_O_Si_bridges": 47, "oxygens_on_one_Si": 2, "O_O_bonds": 0}, "structure_from_the_learned_potentials": {"cell_angstrom": [10.5, 10.5, 30.0], "elements": "O Si O Si O O O Si Si Si Si O O O O O O O Si O O O O O O O O Si Si O O O Si Si Si Si O O O O O Si O Si Si O O Si O O O Si Si Si O O Si O O O O O O O O O O Si Si O O Si O O O Hf Hf O O O O Hf Hf O O Hf O O O Hf Hf O Hf O O O O O O Hf Hf Hf O Hf Hf O O O O O O O O O Hf Hf Hf O O O O Hf Hf O O O Hf O O Hf O Hf Hf O Hf O O O O Hf O O O O O O O O Nb Nb O O O Ge O O O O O Ge O Nb Nb O O O Ge O Ge O", "tags": "00011100100010000111001100100010110000110000111000011111110011111011111012211122112222122111112111222211121111111112222122222211112121212212222211111111111111111111111111", "positions_angstrom": [[5.39, 8.342, 6.057], [2.246, 3.444, 6.141], [2.34, 6.485, 8.125], [2.254, 9.053, 11.802], [9.061, 5.32, 10.853], [6.156, 9.39, 12.818], [1.194, 2.421, 5.424], [0.856, 8.887, 6.64], [7.717, 4.638, 10.278], [4.861, 2.137, 6.756], [2.404, 6.354, 6.496], [0.125, 1.775, 7.749], [9.633, 8.902, 10.66], [1.341, 10.381, 6.202], [5.27, 7.155, 8.373], [6.27, 3.005, 6.768], [5.158, 4.375, 8.616], [3.111, 3.863, 9.961], [1.536, 1.588, 11.499], [5.584, 6.814, 12.865], [3.773, 2.955, 5.849], [7.704, 4.504, 8.651], [8.734, 9.761, 12.909], [3.861, 5.142, 12.062], [3.962, 6.274, 6.127], [1.108, 8.76, 8.237], [2.289, 8.159, 10.425], [6.443, 4.4, 7.62], [5.823, 9.786, 6.671], [7.312, 9.922, 6.082], [7.53, 10.394, 10.651], [1.628, 7.661, 5.901], [5.476, 5.34, 12.18], [6.42, 2.7, 11.831], [0.986, 2.712, 8.729], [5.941, 8.342, 9.228], [6.418, 5.698, 6.628], [5.719, 9.681, 8.3], [1.265, 5.682, 15.592], [0.87, 8.784, 12.606], [4.353, 1.982, 8.307], [0.433, 1.247, 6.245], [5.031, 0.62, 6.197], [8.786, 10.09, 6.635], [9.781, 8.634, 12.306], [5.233, 8.354, 10.659], [3.576, 8.595, 12.636], [1.553, 7.498, 9.139], [9.752, 8.802, 6.372], [9.444, 0.815, 5.783], [1.853, 4.984, 5.806], [2.674, 4.236, 11.468], [0.079, 5.209, 10.32], [5.125, 8.276, 12.276], [10.486, 1.878, 12.002], [2.411, 2.805, 12.191], [7.338, 10.358, 12.273], [5.204, 2.542, 10.743], [0.121, 3.906, 9.376], [8.699, 10.322, 8.25], [7.554, 8.156, 9.31], [6.398, 5.454, 10.823], [6.025, 3.942, 12.849], [0.291, 6.615, 9.584], [2.285, 0.166, 11.662], [2.088, 3.343, 7.74], [1.282, 5.083, 11.426], [8.453, 9.477, 9.658], [4.458, 3.155, 9.42], [7.694, 3.157, 10.946], [6.832, 1.364, 12.649], [5.295, 6.881, 6.771], [10.138, 7.869, 15.644], [7.812, 0.54, 24.572], [7.484, 9.29, 22.759], [4.5, 5.801, 20.532], [4.92, 9.296, 20.451], [8.877, 7.502, 20.701], [10.253, 0.545, 24.522], [4.955, 9.297, 22.563], [9.52, 7.169, 13.043], [4.662, 3.082, 16.666], [1.122, 4.04, 23.048], [2.561, 4.039, 24.574], [5.002, 7.545, 24.521], [8.958, 5.79, 24.148], [0.916, 7.462, 20.845], [7.812, 4.04, 24.576], [2.235, 2.29, 22.76], [2.133, 3.704, 19.505], [1.911, 0.511, 18.858], [3.245, 1.884, 19.579], [7.344, 4.21, 19.046], [5.772, 0.599, 20.865], [2.562, 0.539, 24.574], [6.022, 9.112, 18.701], [5.603, 3.165, 18.597], [0.897, 0.443, 20.931], [7.484, 2.292, 22.761], [3.706, 5.79, 24.149], [3.707, 9.289, 24.148], [6.372, 4.042, 23.049], [3.618, 7.644, 20.678], [7.378, 7.568, 19.297], [9.892, 2.048, 20.522], [2.234, 9.29, 22.76], [6.218, 4.122, 20.869], [2.628, 5.758, 19.568], [5.257, 8.688, 16.107], [0.785, 4.102, 20.958], [0.931, 9.24, 18.945], [3.679, 3.978, 20.85], [5.064, 5.054, 16.269], [8.847, 0.41, 20.315], [4.977, 2.433, 20.415], [1.121, 0.54, 23.048], [8.958, 2.291, 24.15], [10.253, 4.046, 24.518], [10.207, 2.298, 22.564], [6.122, 7.632, 20.923], [7.813, 7.54, 24.573], [1.122, 7.541, 23.046], [8.957, 9.29, 24.148], [2.562, 7.539, 24.572], [10.206, 9.3, 22.562], [10.206, 5.799, 22.563], [5.283, 6.84, 16.978], [4.862, 0.971, 17.279], [8.556, 5.864, 18.836], [10.203, 5.817, 20.19], [2.234, 5.789, 22.759], [9.982, 9.25, 20.398], [6.372, 7.54, 23.048], [0.508, 4.59, 18.427], [6.371, 0.54, 23.047], [7.39, 0.167, 16.581], [7.485, 5.79, 22.762], [10.253, 7.546, 24.519], [9.014, 5.622, 15.838], [3.707, 2.29, 24.15], [4.957, 2.296, 22.565], [5.002, 4.044, 24.521], [5.003, 0.542, 24.52], [4.956, 5.799, 22.564], [3.432, 7.367, 17.76], [3.327, 9.597, 19.316], [3.399, 2.458, 15.285], [8.929, 1.993, 14.577], [2.28, 7.733, 19.167], [7.842, 1.934, 16.11], [8.177, 2.975, 17.617], [8.808, 3.747, 20.288], [5.83, 6.01, 18.914], [10.352, 2.466, 13.672], [10.27, 4.253, 13.696], [6.319, 2.65, 15.536], [0.372, 6.945, 18.341], [1.899, 0.56, 16.901], [0.649, 2.998, 16.065], [5.766, 10.028, 17.075], [1.514, 1.742, 9.891], [10.162, 6.001, 14.509], [9.364, 7.32, 17.176], [7.326, 7.233, 17.146], [8.898, 8.713, 18.469], [2.822, 3.857, 17.513], [1.256, 4.444, 16.848], [1.074, 1.29, 14.186], [1.879, 1.745, 15.658], [0.7, 2.145, 19.023]]}, "structure_after_r2SCAN": {"cell_angstrom": [10.5, 10.5, 30.0], "elements": "O Si O Si O O O Si Si Si Si O O O O O O O Si O O O O O O O O Si Si O O O Si Si Si Si O O O O O Si O Si Si O O Si O O O Si Si Si O O Si O O O O O O O O O O Si Si O O Si O O O Hf Hf O O O O Hf Hf O O Hf O O O Hf Hf O Hf O O O O O O Hf Hf Hf O Hf Hf O O O O O O O O O Hf Hf Hf O O O O Hf Hf O O O Hf O O Hf O Hf Hf O Hf O O O O Hf O O O O O O O O Nb Nb O O O Ge O O O O O Ge O Nb Nb O O O Ge O Ge O", "tags": "00011100100010000111001100100010110000110000111000011111110011111011111012211122112222122111112111222211121111111112222122222211112121212212222211111111111111111111111111", "positions_angstrom": [[5.39, 8.342, 6.057], [2.246, 3.444, 6.141], [2.34, 6.485, 8.125], [2.246, 9.07, 11.797], [9.059, 5.321, 10.842], [6.17, 9.401, 12.802], [1.194, 2.421, 5.424], [0.856, 8.887, 6.64], [7.712, 4.649, 10.276], [4.861, 2.137, 6.756], [2.404, 6.354, 6.496], [0.125, 1.775, 7.749], [9.65, 8.968, 10.629], [1.341, 10.381, 6.202], [5.27, 7.155, 8.373], [6.27, 3.005, 6.768], [5.158, 4.375, 8.616], [3.11, 3.893, 9.94], [1.536, 1.615, 11.476], [5.573, 6.84, 12.864], [3.773, 2.955, 5.849], [7.704, 4.504, 8.651], [8.746, 9.841, 12.877], [3.858, 5.171, 12.048], [3.962, 6.274, 6.127], [1.108, 8.76, 8.237], [2.28, 8.16, 10.432], [6.443, 4.4, 7.62], [5.823, 9.786, 6.671], [7.312, 9.922, 6.082], [7.506, 10.418, 10.636], [1.628, 7.661, 5.901], [5.47, 5.37, 12.168], [6.394, 2.723, 11.831], [0.986, 2.712, 8.729], [5.941, 8.342, 9.228], [6.418, 5.698, 6.628], [5.719, 9.681, 8.3], [1.271, 5.824, 15.405], [0.862, 8.794, 12.601], [4.353, 1.982, 8.307], [0.433, 1.247, 6.245], [5.031, 0.62, 6.197], [8.786, 10.09, 6.635], [9.773, 8.706, 12.262], [5.222, 8.356, 10.652], [3.575, 8.628, 12.63], [1.553, 7.498, 9.139], [9.752, 8.802, 6.372], [9.444, 0.815, 5.783], [1.853, 4.984, 5.806], [2.676, 4.263, 11.444], [0.074, 5.216, 10.309], [5.124, 8.301, 12.267], [10.469, 1.949, 11.902], [2.41, 2.832, 12.164], [7.328, 10.394, 12.258], [5.18, 2.561, 10.746], [0.121, 3.906, 9.376], [8.699, 10.322, 8.25], [7.553, 8.169, 9.329], [6.4, 5.479, 10.819], [6.012, 3.974, 12.837], [0.28, 6.624, 9.573], [2.257, 0.182, 11.663], [2.088, 3.343, 7.74], [1.285, 5.11, 11.407], [8.441, 9.504, 9.653], [4.448, 3.16, 9.412], [7.672, 3.174, 10.95], [6.797, 1.386, 12.644], [5.295, 6.881, 6.771], [10.124, 8.007, 15.455], [7.781, 0.786, 24.388], [7.453, 9.536, 22.574], [4.488, 6.041, 20.349], [4.895, 9.532, 20.281], [8.844, 7.744, 20.517], [10.222, 0.79, 24.337], [4.924, 9.542, 22.378], [9.441, 7.233, 12.928], [4.648, 3.306, 16.495], [1.09, 4.285, 22.863], [2.53, 4.284, 24.39], [4.971, 7.79, 24.336], [8.926, 6.036, 23.963], [0.892, 7.69, 20.66], [7.781, 4.285, 24.392], [2.203, 2.535, 22.575], [2.133, 3.949, 19.35], [1.892, 0.753, 18.716], [3.23, 2.119, 19.433], [7.332, 4.445, 18.866], [5.75, 0.835, 20.684], [2.531, 0.784, 24.389], [5.972, 9.341, 18.513], [5.576, 3.413, 18.416], [0.868, 0.693, 20.746], [7.453, 2.537, 22.576], [3.675, 6.035, 23.964], [3.676, 9.534, 23.963], [6.34, 4.287, 22.864], [3.596, 7.88, 20.509], [7.348, 7.819, 19.101], [9.871, 2.31, 20.329], [2.203, 9.536, 22.575], [6.203, 4.37, 20.681], [2.638, 5.996, 19.385], [5.196, 8.92, 15.916], [0.765, 4.347, 20.774], [0.909, 9.48, 18.768], [3.676, 4.219, 20.685], [5.056, 5.283, 16.081], [8.842, 0.665, 20.105], [4.961, 2.67, 20.236], [1.089, 0.786, 22.864], [8.927, 2.536, 23.965], [10.222, 4.291, 24.334], [10.176, 2.543, 22.379], [6.099, 7.872, 20.738], [7.781, 7.785, 24.389], [1.09, 7.786, 22.861], [8.926, 9.535, 23.964], [2.53, 7.784, 24.387], [10.174, 9.545, 22.378], [10.174, 6.044, 22.378], [5.256, 7.066, 16.783], [4.789, 1.198, 17.124], [8.519, 6.106, 18.648], [10.165, 6.056, 19.997], [2.203, 6.034, 22.575], [9.951, 9.49, 20.2], [6.34, 7.786, 22.863], [0.483, 4.825, 18.261], [6.34, 0.785, 22.863], [7.329, 0.375, 16.444], [7.453, 6.035, 22.577], [10.222, 7.791, 24.334], [9.033, 5.756, 15.767], [3.676, 2.535, 23.965], [4.925, 2.541, 22.381], [4.971, 4.29, 24.336], [4.971, 0.787, 24.335], [4.924, 6.044, 22.38], [3.387, 7.621, 17.572], [3.298, 9.836, 19.168], [3.374, 2.658, 15.133], [8.892, 2.109, 14.452], [2.268, 7.98, 18.993], [7.85, 2.125, 16.014], [8.198, 3.134, 17.546], [8.784, 4.016, 20.132], [5.799, 6.26, 18.712], [10.31, 2.573, 13.553], [10.209, 4.356, 13.577], [6.339, 2.865, 15.432], [0.35, 7.186, 18.168], [1.88, 0.734, 16.762], [0.639, 3.156, 15.937], [5.695, 10.26, 16.895], [1.56, 1.745, 9.867], [10.138, 6.105, 14.38], [9.337, 7.516, 16.993], [7.3, 7.475, 16.948], [8.876, 8.941, 18.29], [2.807, 4.075, 17.359], [1.23, 4.62, 16.689], [1.038, 1.412, 14.084], [1.873, 1.911, 15.52], [0.695, 2.398, 18.854]]}, "run_times": ["melt and quench of 2 cells with the learned potential PET-MAD, 64 runs (170 atoms): 2,487 to 5,472 s each on 4 vCPUs (AMD EPYC, Intel Xeon).", "r²SCAN relaxation, 128 runs (170 atoms): 121 to 1,749 s each on 16 vCPUs (AMD EPYC, Intel Xeon).", "HSE06 single point, 4 runs (170 atoms): 461 to 986 s each on 16 vCPUs (AMD EPYC, Intel Xeon)."]}